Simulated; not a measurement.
{"material": "amorphous SiO₂/largely crystalline HfO₂ with an oxide layer of Tm, at 3.6×10¹⁴ cations/cm²", "family": "thinner and thicker dipole layers between amorphous silica and largely crystalline hafnia", "design": {"dopant": "Tm", "codopant": null, "share": 50, "cations": 4}, "added_cations_1e14_per_cm2": {"Tm": 3.63}, "method": "Learned potentials made this structure. NEP89 quenched the two films, and PET-MAD relaxed them, and then, with every mass set to 25 u, melted the middle of the stack at 5000 K, held it at 3200 K for 4.5 ps, cooled it to 1400 K in 9 ps and then to 100 K, and relaxed it. r²SCAN in our DFT code at 500 eV (PAW, Γ point, dipole correction) then relaxed it for up to 12 steps, towards 0.12 eV/Å. Atoms tagged 0 stayed where the potentials put them, and those tagged 2 moved as one body. The undoped stacks' and crystalline oxides' values were calculated beforehand in our DFT code, with the same PAW files. A threshold shift is the vacuum step of a blank, which is the same stack with a layer of HfO₂, less this stack's. The learned potential is poor for open 4f shells, so it melted Lu in place of Tm, and only the DFT relaxation tells the two apart. There Tm is trivalent, with its 4f electrons held in the core, so their levels are left out of the gap. The blank's layer has as many cations as this one. What HSE06 adds to the blank is taken from a blank with eight. No cell was tested for whether bonds still join the silica to the hafnia.", "check_against_measurements": "At this dose the method failed its check. With La, Al and Y, mean shifts from the blank were 0.165 V off, where predicting no shift gives 0.166, though the three came out in the measured order. From the stack with no layer, which wasn't the check's zero, they were 0.05 V off. The measured values were interpolated or scaled from other doses, and the other elements and quantities are unchecked at this one. No measured shift was compared for Tm.", "limits": "There is no silicon channel, gate metal or fixed charge, and the layer was put at the interface by hand. The potentials have no explicit long-range electrostatics. PET-MAD's energies favour large dipoles more than r²SCAN's do, so it probably exaggerates differences between layers. The slab's free faces can set its gap. The melt's height is fixed by an assumed volume for each oxide, which the added thickness mostly repeats.", "note": "This is one small glass. Its step scatters from glass to glass by 0.6 to 1.2 V, depending on the layer, so only the mean of many is a prediction. A state's shares are as our DFT code divides it among the atoms, and another division would give other shares.", "caution": "Some of these results are doubtful; see the notes after them.", "zero_of_the_shifts": "The blank only adds HfO₂ to HfO₂, which should shift nothing, yet its vacuum step lies 0.21 ± 0.05 V from that of the stack with no layer, for an unknown cause. So the zero of these shifts is unsure by about that much, and those from the blank were mostly more negative than the measured ones. This layer's mean shift is negative from the blank and positive from the stack with no layer, so the calculation doesn't show which way it moves a threshold.", "threshold_shift_of_all_cells_V": {"mean": -0.012, "standard_error": 0.068, "cells": 128, "mean_from_the_stack_with_no_layer": 0.201}, "r2SCAN": {"vacuum_step_hafnia_less_silica_eV": -1.543, "slab_gap_eV": 4.204, "highest_filled_state_shares": {"Si": 0.03, "O": 0.95, "Hf": 0.01, "Tm": 0.01}, "lowest_empty_state_shares": {"Si": 0.0, "O": 0.41, "Hf": 0.59, "Tm": 0.0}, "threshold_shift_V": 0.361, "largest_force_left_eV_per_angstrom": 1.081, "dopants": {"Tm": {"effective_coordination_number": 4.94, "oxygen_bond_angstrom": 2.201, "share_of_its_oxygens_on_Si": 0.47, "share_of_its_oxygens_on_Hf": 0.84}}, "Si_O_Si_bridges": 42, "oxygens_on_one_Si": 12, "O_O_bonds": 0}, "structure_from_the_learned_potentials": {"cell_angstrom": [10.5, 10.5, 28.0], "elements": "Si Si O O O Si O Si Si O O Si O O Si O O O O O O Si O O Si Si Si Si O O O Si O O O O Si O Si O O O O O Si O O O Si O O Si O Si O O Si O O O Si O Si O O O O O Si O Si O O O O Hf O Hf O Hf O O Hf O Hf Hf O O Hf O O O Hf O Hf O Hf O O O Hf O Hf O Hf Hf O Hf O O O O O O O O O O O O Hf O O O O Hf Hf O O Hf O O O Hf Hf Hf O Hf O O Hf O O O Tm O Tm O O O O O Tm Tm", "tags": "0110110001000111101101101011110110011101111111001001001110100000110001002121111122221222211212122111112211122121112121212212121212222122211122111111111111", "positions_angstrom": [[5.265, 9.789, 6.262], [7.534, 5.755, 9.298], [9.964, 2.331, 13.037], [4.364, 3.748, 6.667], [3.346, 8.523, 13.736], [0.439, 9.897, 12.667], [2.082, 4.79, 7.318], [4.171, 7.804, 8.276], [0.012, 1.104, 6.989], [3.14, 2.478, 12.118], [4.382, 6.175, 7.995], [0.307, 8.926, 5.998], [2.952, 1.602, 7.472], [9.404, 10.362, 12.462], [10.031, 7.679, 11.069], [8.344, 1.048, 14.658], [6.775, 4.2, 13.014], [5.263, 8.869, 7.64], [0.466, 4.165, 11.471], [0.658, 8.61, 11.737], [6.665, 4.502, 8.788], [5.314, 7.222, 10.948], [1.771, 2.941, 9.24], [0.81, 10.486, 6.101], [4.613, 9.228, 12.982], [8.231, 9.89, 6.235], [5.794, 5.458, 13.339], [8.519, 6.727, 13.669], [5.133, 2.533, 15.813], [4.094, 10.468, 12.083], [0.596, 0.721, 8.488], [6.408, 2.741, 12.397], [1.489, 0.508, 12.238], [3.448, 6.298, 5.627], [4.139, 8.991, 5.336], [8.945, 7.266, 12.192], [2.915, 0.931, 11.637], [5.904, 3.047, 10.94], [2.056, 1.378, 8.806], [5.36, 9.786, 14.293], [9.278, 8.347, 9.813], [6.599, 6.84, 10.068], [8.57, 5.164, 10.419], [9.856, 9.341, 16.535], [10.17, 4.964, 10.327], [5.395, 2.062, 13.441], [1.498, 8.148, 5.207], [10.365, 4.466, 8.794], [8.826, 1.226, 13.1], [6.758, 9.815, 5.576], [2.825, 8.132, 7.417], [5.44, 3.674, 9.547], [8.307, 6.558, 8.087], [2.994, 7.885, 5.81], [4.171, 7.794, 9.91], [2.836, 0.718, 10.023], [10.438, 8.431, 15.244], [8.932, 0.849, 6.626], [4.585, 5.013, 14.311], [9.318, 9.075, 5.309], [3.603, 5.219, 6.887], [0.397, 2.699, 6.879], [4.455, 2.186, 7.274], [5.073, 0.924, 6.437], [4.043, 4.401, 9.832], [0.385, 6.436, 10.46], [5.297, 2.321, 8.673], [10.45, 8.149, 7.416], [1.056, 3.74, 7.988], [6.889, 6.58, 13.799], [9.045, 8.014, 8.246], [8.076, 9.159, 7.668], [2.176, 5.752, 22.733], [1.927, 9.332, 16.627], [9.171, 5.752, 22.73], [3.146, 9.911, 15.285], [0.82, 4.976, 16.763], [4.516, 6.606, 18.912], [4.938, 5.956, 11.955], [0.102, 3.88, 13.965], [9.165, 2.943, 22.789], [2.17, 0.502, 22.739], [0.422, 1.794, 22.367], [0.426, 0.54, 20.784], [9.494, 1.152, 16.463], [9.178, 9.631, 21.27], [9.176, 0.503, 22.741], [0.422, 3.266, 20.981], [3.924, 7.042, 22.366], [8.898, 6.677, 17.795], [3.859, 5.877, 17.294], [5.673, 8.192, 22.793], [7.483, 5.389, 18.472], [5.669, 0.502, 22.726], [0.749, 9.51, 18.237], [7.431, 0.535, 20.783], [2.174, 4.38, 21.262], [0.048, 2.734, 15.668], [1.734, 4.338, 19.039], [0.658, 1.126, 17.626], [7.309, 1.002, 18.775], [5.794, 9.946, 19.152], [9.169, 4.377, 21.264], [7.409, 5.788, 20.784], [0.25, 5.782, 18.528], [4.82, 3.666, 17.375], [0.592, 9.605, 14.263], [5.666, 4.382, 21.266], [2.176, 2.944, 22.79], [4.486, 10.407, 16.71], [2.174, 8.194, 22.792], [2.781, 1.236, 14.699], [1.043, 7.554, 18.487], [8.613, 2.155, 17.852], [7.428, 8.512, 20.981], [9.172, 4.532, 19.175], [5.669, 5.75, 22.744], [9.116, 9.708, 19.061], [3.911, 0.533, 20.778], [2.057, 4.387, 13.736], [5.674, 9.624, 21.262], [5.666, 2.942, 22.79], [3.237, 2.281, 18.141], [3.924, 8.509, 20.973], [9.315, 5.349, 13.955], [3.918, 1.793, 22.36], [3.719, 2.92, 14.329], [3.92, 3.256, 20.965], [5.461, 4.824, 19.177], [7.423, 7.042, 22.368], [0.426, 8.512, 20.971], [0.428, 5.79, 20.779], [7.416, 3.262, 20.971], [1.506, 3.068, 17.417], [0.426, 7.046, 22.361], [2.175, 9.63, 21.264], [3.928, 5.786, 20.782], [4.081, 0.519, 18.583], [8.955, 7.9, 14.722], [0.951, 7.217, 15.268], [7.419, 1.796, 22.362], [9.178, 8.192, 22.793], [6.299, 7.216, 18.406], [7.458, 0.042, 16.96], [2.618, 4.33, 11.352], [5.688, 2.061, 18.516], [2.479, 5.818, 15.547], [7.597, 1.686, 12.2], [6.656, 4.455, 17.002], [5.588, 8.404, 12.002], [2.484, 9.853, 19.17], [2.978, 3.728, 16.131], [6.211, 0.817, 15.334], [7.934, 8.558, 17.714]]}, "structure_after_r2SCAN": {"cell_angstrom": [10.5, 10.5, 28.0], "elements": "Si Si O O O Si O Si Si O O Si O O Si O O O O O O Si O O Si Si Si Si O O O Si O O O O Si O Si O O O O O Si O O O Si O O Si O Si O O Si O O O Si O Si O O O O O Si O Si O O O O Hf O Hf O Hf O O Hf O Hf Hf O O Hf O O O Hf O Hf O Hf O O O Hf O Hf O Hf Hf O Hf O O O O O O O O O O O O Hf O O O O Hf Hf O O Hf O O O Hf Hf Hf O Hf O O Hf O O O Tm O Tm O O O O O Tm Tm", "tags": "0110110001000111101101101011110110011101111111001001001110100000110001002121111122221222211212122111112211122121112121212212121212222122211122111111111111", "positions_angstrom": [[5.265, 9.789, 6.262], [7.56, 5.738, 9.294], [10.748, 2.769, 13.482], [4.364, 3.748, 6.667], [3.912, 8.813, 13.608], [0.745, 10.02, 12.611], [2.082, 4.79, 7.318], [4.171, 7.804, 8.276], [0.012, 1.104, 6.989], [3.401, 2.582, 12.242], [4.382, 6.175, 7.995], [0.307, 8.926, 5.998], [2.952, 1.602, 7.472], [9.93, 10.939, 12.401], [10.104, 7.78, 11.039], [9.025, 1.277, 14.765], [6.768, 4.634, 12.555], [5.263, 8.869, 7.64], [0.603, 4.25, 11.358], [0.719, 8.83, 11.537], [6.665, 4.502, 8.788], [5.407, 7.425, 10.904], [1.806, 2.949, 9.203], [0.81, 10.486, 6.101], [5.14, 9.54, 12.806], [8.231, 9.89, 6.235], [5.899, 5.784, 13.26], [8.682, 6.789, 13.758], [5.726, 2.659, 15.782], [4.634, 10.776, 11.902], [0.596, 0.721, 8.488], [6.857, 3.011, 12.319], [2.072, 0.389, 12.48], [3.448, 6.298, 5.627], [4.139, 8.991, 5.336], [9.194, 7.362, 12.318], [3.259, 1.059, 11.639], [6.408, 2.719, 10.791], [2.056, 1.378, 8.806], [5.936, 10.064, 14.122], [9.22, 8.36, 9.824], [6.591, 6.799, 10.037], [8.634, 5.24, 10.423], [10.555, 9.193, 16.549], [10.244, 5.045, 10.297], [5.932, 2.302, 13.429], [1.498, 8.148, 5.207], [10.365, 4.466, 8.794], [9.551, 1.758, 13.267], [6.758, 9.815, 5.576], [2.825, 8.132, 7.417], [5.614, 3.568, 9.647], [8.307, 6.558, 8.087], [2.994, 7.885, 5.81], [4.196, 7.895, 9.904], [2.872, 0.817, 10.068], [10.762, 8.297, 15.138], [8.932, 0.849, 6.626], [4.897, 5.197, 14.389], [9.318, 9.075, 5.309], [3.603, 5.219, 6.887], [0.397, 2.699, 6.879], [4.455, 2.186, 7.274], [5.073, 0.924, 6.437], [4.319, 4.334, 10.187], [0.427, 6.54, 10.402], [5.297, 2.321, 8.673], [10.45, 8.149, 7.416], [1.056, 3.74, 7.988], [7.038, 6.806, 13.821], [9.045, 8.014, 8.246], [8.076, 9.159, 7.668], [2.914, 5.797, 22.732], [2.76, 8.998, 16.465], [9.91, 5.797, 22.729], [3.891, 10.016, 15.26], [1.389, 5.012, 16.719], [5.218, 6.653, 18.92], [4.871, 6.391, 12.088], [0.523, 4.318, 14.633], [9.903, 2.987, 22.788], [2.909, 0.546, 22.738], [1.161, 1.838, 22.366], [1.165, 0.585, 20.783], [10.2, 1.09, 16.556], [9.917, 9.676, 21.269], [9.915, 0.548, 22.74], [1.16, 3.311, 20.98], [4.662, 7.087, 22.365], [9.65, 6.744, 17.893], [4.586, 5.884, 17.309], [6.412, 8.236, 22.792], [8.198, 5.44, 18.492], [6.408, 0.546, 22.725], [1.584, 9.352, 18.087], [8.17, 0.579, 20.782], [2.913, 4.424, 21.261], [0.6, 2.805, 16.006], [2.429, 4.339, 19.006], [1.518, 0.914, 17.483], [8.021, 1.062, 18.802], [6.542, 9.974, 19.146], [9.908, 4.422, 21.263], [8.148, 5.833, 20.783], [0.96, 5.782, 18.567], [5.504, 3.743, 17.375], [0.738, 9.492, 14.148], [6.405, 4.426, 21.265], [2.914, 2.989, 22.789], [5.242, 10.481, 16.689], [2.912, 8.239, 22.791], [3.335, 1.343, 14.866], [2.026, 7.421, 18.487], [9.548, 2.048, 18.118], [8.167, 8.557, 20.98], [9.872, 4.556, 19.187], [6.407, 5.794, 22.743], [9.906, 9.654, 19.056], [4.65, 0.577, 20.777], [2.394, 4.613, 13.863], [6.413, 9.668, 21.262], [6.405, 2.987, 22.789], [3.962, 2.296, 18.137], [4.663, 8.553, 20.972], [9.371, 5.38, 14.128], [4.657, 1.837, 22.359], [4.208, 3.01, 14.337], [4.659, 3.301, 20.964], [6.185, 4.875, 19.187], [8.161, 7.086, 22.367], [1.165, 8.557, 20.97], [1.167, 5.834, 20.778], [8.155, 3.307, 20.97], [2.196, 3.022, 17.445], [1.165, 7.09, 22.361], [2.914, 9.675, 21.263], [4.666, 5.83, 20.781], [4.828, 0.552, 18.579], [9.161, 7.885, 14.904], [1.233, 7.031, 14.992], [8.158, 1.84, 22.361], [9.917, 8.237, 22.792], [6.99, 7.243, 18.39], [8.199, 0.151, 16.959], [2.674, 4.43, 11.524], [6.417, 2.123, 18.487], [3.082, 5.981, 15.608], [8.361, 2.477, 12.486], [7.397, 4.462, 17.031], [5.995, 8.664, 11.761], [3.236, 9.868, 19.114], [3.552, 3.824, 16.172], [6.889, 0.981, 15.307], [8.62, 8.611, 17.726]]}, "notes_on_the_results": {"known_limit": "Where our DFT code holds a lanthanide's 4f shell in the core, it uses pslibrary's PAW files with an added f projector. That projector was set by agreement with VASP, so a repeat in VASP isn't wholly independent. "}, "run_times": ["melt and quench of 2 cells with the learned potential PET-MAD, 64 runs (154 atoms): 1,906 to 5,126 s each on 4 vCPUs (AMD EPYC, Intel Xeon).", "r²SCAN relaxation in our DFT code, 128 runs (154 atoms): 114 to 823 s each on 16 vCPUs (AMD EPYC, Intel Xeon).", "HSE06 single point in our DFT code, 4 runs (154 atoms): 477 to 564 s each on 16 vCPUs (AMD EPYC)."]}